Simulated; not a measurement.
{"formula": "Ca3Fe4V6O24", "space_group": "P-1", "property": "refractive index and optical absorption", "method": {"name": "r²SCAN+U by independent particles, moved to HSE06's gap, without excitons, local fields, phonons or spin–orbit coupling", "program": "dft", "known_error": "We have no test on magnets, and in our tests on 54 other crystals with direct gaps over 1.2 eV, it missed the refractive index measured below the gap by 3% on average."}, "notes": ["In a magnet one shift for all transitions is crude, and those within an ion's own shell, which colour many such crystals, are missing.", "The onsets share the error of HSE06's gap. In our tests on 44 magnetic insulators of 3d metals, HSE06 missed the measured gap, mostly an edge of absorption, by 0.7 eV on average, and was usually too wide.", "Coordinates of k are in the reciprocal axes of the conventional cell.", "The remaining notes are on the crystal's structure and ground state.", "In our tests on oxides, the gap in r²SCAN with a U missed measured ones by 0.5 eV on average, and was about as often too wide as too narrow.", "r²SCAN+U can choose the wrong magnetic order, or give one to a crystal that really has none."], "structure": {"cell": {"a": 6.768, "b": 8.535, "c": 9.957, "alpha": 106.28, "beta": 105.99, "gamma": 104.67}, "sites": [["Ca", "1a", 0, 0, 0], ["Ca", "2i", 0.2992, 0.8145, 0.2971], ["Fe", "2i", 0.0462, 0.7063, 0.5257], ["Fe", "2i", 0.3743, 0.4568, 0.1028], ["V", "2i", 0.1141, 0.5948, 0.8349], ["V", "2i", 0.2052, 0.1592, 0.7584], ["V", "2i", 0.394, 0.249, 0.3659], ["O", "2i", 0.0073, 0.2099, 0.6448], ["O", "2i", 0.0752, 0.552, 0.6445], ["O", "2i", 0.1247, 0.5196, 0.1506], ["O", "2i", 0.1647, 0.8014, 0.923], ["O", "2i", 0.1765, 0.9486, 0.6834], ["O", "2i", 0.2028, 0.217, 0.9397], ["O", "2i", 0.2433, 0.313, 0.466], ["O", "2i", 0.2384, 0.0412, 0.2419], ["O", "2i", 0.3348, 0.5398, 0.9254], ["O", "2i", 0.3621, 0.7571, 0.519], ["O", "2i", 0.4311, 0.368, 0.2579], ["O", "2i", 0.4536, 0.2839, 0.7687]], "relaxed_in": "r²SCAN+U (U = 2.5 eV on Fe and 1 eV on V)", "starting_structure": "a calculated one from the Materials Project"}, "values": {"refractive_index_at_long_wavelengths": 2.07, "electronic_permittivity": 4.29, "refractive_index_at_589_nm": 2.16, "refractive_index_at_589_nm_by_polarisation": {"at 52° from a": 2.12, "at 23° from c": 2.16, "at 30° from b": 2.18}, "birefringence_at_long_wavelengths": 0.056, "birefringence_at_589_nm": 0.061, "abbe_number": 17, "onset_of_direct_absorption_at_1_per_μm_eV": 3.77, "onset_above_band_gap_eV": 0.02, "onset_of_direct_absorption_at_10_per_μm_eV": 3.94, "direct_absorption_at_589_nm_per_μm": 0, "efficiency_of_an_ideal_solar_cell_0.5_μm_thick_by_direct_absorption_percent": 0.3}, "ground_state": {"method": "r²SCAN+U", "program": "dft", "energy_above_hull_meV_per_atom": 14, "magnetic_order": "antiferromagnetic"}, "notes_on_the_results": {"notes": ["Every transition is moved up by 1.01 eV, which makes the least direct gap 3.76 eV, as in HSE06. That is also its band gap, to within 0.02 eV.", "The transition across r²SCAN+U's least direct gap, at a point near k = (−0.41, 0.25, 0.58), is weak: its Kane energy 2|p|²/m is 0.04 eV, as a mean over polarisations. The first transition at that point whose mean Kane energy is 1 eV or more lies 2.51 eV higher.", "The polarisations' onsets lie close together: their spread, from where one reaches 1 per μm to where all do, is 0.04 eV.", "Up to 11 eV, the mean ε₂, smoothed by 0.1 eV, has peaks of 5.0 at 5.6 eV and 4.8 at 7.4 eV."]}, "run_times": {"this_property": ["HSE06 single point with band energies (37 atoms, 18 k-points, bands at 8 k-points, spin-polarised): 3.9 min on 32 vCPUs (AMD EPYC).", "r²SCAN+U single point with independent-particle optics (37 atoms, 96 k-points, 331 bands, k·p interpolation between the k-points, spin-polarised): 8.6 min on 16 vCPUs (AMD EPYC).", "r²SCAN+U single point with independent-particle optics (37 atoms, 96 k-points, 1 k-point for the optics, 122 empty bands, spin-polarised): 5.1 min on 16 vCPUs (AMD EPYC).", "Together these used 5.7 vCPU-hours."]}}